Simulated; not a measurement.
{"formula": "Ni2AgSi4", "space_group": "R-3m", "property": "optical response and colour of a metal", "method": {"name": "r²SCAN", "program": "dft", "known_error": "In our tests on 21 metals, its reflectance near 633 nm missed the measured one by 4 percentage points in the median, but by 19 to 28 in copper, TiN and AuAl₂, and in an earlier test by 38 in VN."}, "notes": ["The spectrum is that of independent particles, without local fields or spin–orbit coupling. The free electrons' damping isn't calculated, but taken as 0.1 eV. The transitions between bands are smeared by 0.1 eV, and their lifetimes, which would smooth peaks and dips, are left out.", "A reflectance is a flat surface's at normal incidence, and the colour is that of its mirror reflection in daylight. They and ε are means over polarisations. The film is free-standing and has that mean ε, and the sunlight is AM1.5G. The sphere is far smaller than the wavelength, and a value for a range is a mean over photon energy. The dip is the lowest clear local minimum from 390 to 750 nm, and its place is only rough.", "The lowest plasmon is taken as the first energy at which ε₁ rises through zero with an ε₂ under 2, or under 5 if that zero is sharp. The strongest peak of energy loss can lie far higher. Over 8 eV ε₁ often grazes zero, so the plasmon can be many eV wide, and another zero could have counted. Its energy hasn't been tested against measurement."], "values": {"unscreened_plasma_energy_of_free_electrons_eV": 5.6, "least_unscreened_plasma_energy_over_polarisations_eV": 3.29, "polarisation_of_plasmon_and_onset": "across c", "lowest_plasmon_eV": 18.27, "interband_onset_eV": null, "reflectance_percent": {"450 nm": 49, "550 nm": 48, "633 nm": 46, "650 nm": 45}, "permittivity_at_633_nm": {"ε1": 6.2, "ε2": 16}, "dip_in_reflectance": {"wavelength_nm": 690, "reflectance_percent": 44}, "interband_ε2": {"0.5 eV": 23, "0.75 eV": 17, "1 eV": 14, "1.25 eV": 15, "1.5 eV": 14, "2 eV": 16, "3 eV": 15, "5 eV": 8.9}, "colour_CIELAB": {"L*": 75, "a*": -1, "b*": -2, "C*": 2}, "sunlight_absorbed_by_an_opaque_piece_percent": 45, "daylight_through_a_10_nm_film_percent": 26, "width_of_hyperbolic_range_eV": 0.0, "absorption_of_a_small_sphere_in_water_um2_per_um3": {"400 to 700 nm": 13, "700 to 1350 nm": 7.0}, "mean_interband_ε2_from_800_to_2500_nm": 16}, "structure": {"cell": {"a": 3.748, "c": 24.503}, "sites": [["Ni", "6c", 0, 0, 0.1048], ["Ag", "3a", 0, 0, 0], ["Si", "6c", 0, 0, 0.1985], ["Si", "6c", 0, 0, 0.4036]], "relaxed_in": "r²SCAN", "starting_structure": "a calculated one from the Alexandria database"}, "ground_state": {"method": "r²SCAN", "program": "dft", "energy_above_hull_meV_per_atom": 57, "magnetic_order": "none"}, "notes_on_the_results": {"notes": ["The free electrons' plasma energy is 5.60 eV (6.5 across c and 3.3 along c). The plasmon is given for light polarised across c, where the crystal conducts best. That polarisation's ε₁ first rises through zero at 1.71 eV, but with an ε₂ of 12 that is too damped to count as a plasmon. The lowest zero that is sharp, or has little loss, is the plasmon at 18.27 eV.", "Up to 8 eV, the mean ε₂ of the transitions between bands has local peaks of 18 at 2.6 eV and 16 at 3.6 eV. For light polarised across c, the ε₂ of the transitions between bands is already over 1 at 0.3 eV, the lowest energy that is looked at, so no onset is given. A clear window, in which it stays under 1 just above the plasmon, is looked for only where the plasmon lies under 5 eV.", "At 633 nm, depending on the polarisation, it reflects 45% across c and 47% along c, a contrast of 2 points.", "Between 0.5 and 5 eV, a small sphere of it in water absorbs with its most prominent peak at 1.68 eV, where its cross-section for each volume is 12 μm² per μm³ and ε is −0.78 + 12i for the polarisation that absorbs most. By 5 eV that cross-section has risen further, to 60. The sphere's plasmon needs ε₁ near −3.5 and a small ε₂.", "From 0.60 eV to 1.70 eV, ε₁ is negative for one polarisation and positive for another, and that is the widest of several such stretches. But to count as hyperbolic it has to be larger in size than ε₂ in both, and no such range is 0.05 eV wide. Within that stretch it comes nearest at 1.16 eV, where ε is −17 + 17i across c and 14 + 17i along c."]}, "run_times": {"this_property": ["r²SCAN single point with independent-particle optics (7 atoms, 722 k-points, 361-point k-mesh for the optics, 79 bands, k·p interpolation between the k-points): 44 s on 4 vCPUs (AMD EPYC)."]}}